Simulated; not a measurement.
{"formula": "NaPaI4", "space_group": "C2/m", "property": "Bader charges", "method": {"name": "r²SCAN+rVV10, with Bader's analysis of the density", "program": "our DFT code", "known_error": "In our tests on over 100 crystals, our DFT code's and VASP's mean charges of an element differed by 0.01 e in the median, and by about 0.3 e at most, in perchlorates, where our DFT code's match a calculation with all the electrons."}, "notes": ["A Bader charge is not an oxidation state: in a salt it's usually smaller, and in an alloy it also counts how the atoms share the space.", "Our own script averages the atoms' charges, and gives any maximum of the density on a bond between two like atoms of a non-metal or metalloid to those atoms.", "The values leave out spin–orbit coupling.", "The remaining notes are on the crystal's structure and ground state.", "Few compounds of Pa have been made, so a missing competing phase is likelier than usual.", "A partly filled 5f shell has several states in r²SCAN, and a calculation can end in one that is up to 0.1 eV per atom above the lowest, with another gap and another ranking of the magnetic orders.", "r²SCAN puts the filled 5f levels of protactinium too high and the empty ones too low, so the real gap may be much wider than r²SCAN's, as it was by 1.5 to 2 eV in our tests of three dioxides.", "With spin–orbit coupling a gap in r²SCAN+rVV10 is usually too narrow, so it needn't be nearer the real one than the gap without.", "r²SCAN+rVV10 can choose the wrong magnetic order, or give one to a crystal that really has none."], "caution": "The crystal's structure or ground state is in some doubt; see the notes after the results.", "values": {"mean_charges_e": {"Na": 0.86, "Pa": 1.83, "I": -0.67}, "mean_basin_volumes_Å3": {"Na": 9.8, "Pa": 24.8, "I": 50.3}}, "structure": {"cell": {"a": 16.019, "b": 4.229, "c": 7.879, "beta": 117.39}, "sites": [["Na", "2a", 0, 0, 0], ["Pa", "2d", 0, 0.5, 0.5], ["I", "4i", 0.1342, 0, 0.7946], ["I", "4i", 0.3735, 0, 0.6991]], "relaxed_in": "r²SCAN+rVV10", "starting_structure": "a calculated one from the Alexandria database"}, "ground_state": {"method": "r²SCAN+rVV10", "program": "our DFT code", "energy_above_hull_meV_per_atom": 48, "magnetic_order": "ferromagnetic", "kind_of_order_is_decided_in_this_method": false}, "notes_on_the_results": {"notes": ["The remaining notes are on the crystal's structure and ground state.", "The ground state's moments on protactinium are the spins alone, without the orbital moments that spin–orbit coupling brings. The real moments on protactinium, and their order, may be quite different, or they may vanish.", "The magnetic order is undecided, since the lowest states are too close to rank with confidence."]}, "run_times": {"this_property": ["Our DFT code, r²SCAN+rVV10 single point with Bader charges (6 atoms, 240 k-points, spin-polarised): 47 s on 16 vCPUs (Intel Xeon)."]}}